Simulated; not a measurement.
{"formula": "LaCu2GaAl", "space_group": "P4/nmm", "property": "electric field gradients and quadrupole couplings", "method": {"name": "r²SCAN", "program": "dft", "known_error": "In our tests on 74 crystals, 83 quadrupole couplings of various elements lay typically 10% from the measured ones, and within 25% four times in five, though small ones can be far off."}, "notes": ["The gradients are for atoms at rest. Vzz is the tensor's principal value of largest size. A coupling is the size of eQVzz/h, for the isotope's tabulated quadrupole moment Q (Stone, IAEA, INDC(NDS)-0833, 2021). A site's number counts its element's sites in the structure's order."], "caution": "Some of these results are doubtful; see the notes after them.", "values": {"sites": {"La": {"Vzz_1e21_V_per_m2": 5.54, "asymmetry": 0.0, "isotope": "139La", "quadrupole_coupling_size_MHz": 27.6, "highest_NQR_line_MHz": 5.91}, "Cu1": {"Vzz_1e21_V_per_m2": -0.47, "asymmetry": 0.0, "Vzz_axis": "along c", "isotope": "63Cu", "quadrupole_coupling_size_MHz": 2.48, "highest_NQR_line_MHz": 1.24}, "Cu2": {"Vzz_1e21_V_per_m2": 0.63, "asymmetry": 0.0, "Vzz_axis": "along c (towards a neighbouring Al)", "isotope": "63Cu", "quadrupole_coupling_size_MHz": 3.35, "highest_NQR_line_MHz": 1.67}, "Ga": {"Vzz_1e21_V_per_m2": -4.91, "asymmetry": 0.0, "isotope": "69Ga", "quadrupole_coupling_size_MHz": 20.3, "highest_NQR_line_MHz": 10.2}, "Al": {"Vzz_1e21_V_per_m2": 0.32, "asymmetry": 0.0, "isotope": "27Al", "quadrupole_coupling_size_MHz": 1.12, "highest_NQR_line_MHz": 0.336}}}, "structure": {"origin_choice": 2, "cell": {"a": 4.317, "c": 9.968}, "sites": [["La", "2c", 0.25, 0.25, 0.2509], ["Cu", "2a", 0.75, 0.25, 0], ["Cu", "2c", 0.25, 0.25, 0.6286], ["Ga", "2b", 0.75, 0.25, 0.5], ["Al", "2c", 0.25, 0.25, 0.8784]], "relaxed_in": "r²SCAN", "starting_structure": "a calculated one from the Open Quantum Materials Database"}, "ground_state": {"method": "r²SCAN", "program": "dft", "energy_above_hull_meV_per_atom": 71, "magnetic_order": "none"}, "notes_on_the_results": {"notes": ["At Cu1, a coarser mesh of k-points changes the gradient by 19%.", "By Löwdin's projections, Cu1's d orbitals hold 9.70 electrons, and dxy + dx²−y² − (dxz + dyz)/2 − dz² is +0.01, with z along the axis of Vzz; Cu2's d orbitals hold 9.67 electrons, and dxy + dx²−y² − (dxz + dyz)/2 − dz² is −0.01, with z along the axis of Vzz. These counts move charge from anions to cations, so they compare only between sites with like neighbours, and to about 0.03 electron. A positive imbalance makes Vzz more positive, but uneven p orbitals, which aren't counted, often outweigh it.", "At La, Ga and Al, a coarser mesh of k-points may change the gradient by up to a quarter, or by 0.04 × 10²¹ V/m² where it is small."]}, "run_times": {"this_property": ["r²SCAN single point with electric field gradients (10 atoms, 2,250 k-points): 21 s on 16 vCPUs (AMD EPYC).", "r²SCAN single point with electric field gradients (10 atoms, 968 k-points): 32 s on 4 vCPUs (AMD EPYC).", "r²SCAN single point (10 atoms, 486 k-points): 45 s on 4 vCPUs (Intel Xeon).", "Together these used 11 vCPU-minutes."]}}